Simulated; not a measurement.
{"subject": "Segregation of Ru to the coincidence interface of Rh(111) with β-Si3N4(0001)", "series": ["Guests at the coincidence interface of Rh(111) with β-Si3N4(0001), in which the guest changes", "Ru at the interfaces of Rh (fcc), in which the other material or the faces that meet changes"], "method": "Plane-wave PAW r²SCAN, at a cutoff of 510 eV, with no spin–orbit coupling, zero-point energy or entropy. The periodic cell has 293 sites and one guest for every 1.56 nm² of the interface, 13.4 Å from its images. Its size is fixed, and its second interface, whose atoms are held, is 10.7 Å away across the Rh. The learned potential PET-MAD proposed forms at the interface from 33 starts. r²SCAN relaxed 7 of those forms, mostly the likeliest to be lowest. The perfect crystal, in a cell of 108 sites, was searched likewise. The starts had the guest both on sites and in holes, and an atom that it replaces goes to the perfect crystal. A guest beside a vacancy wasn't tried, and a large one may lie lower there. Nor was it tried on the sites of the Si3N4 or inside that, where it may lie lower. Relaxations ran to 0.015 eV/Å, looser than the program's default, on 2 k-points with a Gaussian smearing of 0.25 eV. Each energy is a single point on 19 k-points, at a smearing of 0.15 eV, with a search for lower electronic states, extrapolated to no smearing. In those the program solves a few k-points and interpolates to the rest, which isn't its default, and the search's trials take a coarser mesh. The other cells' meshes are about as dense. The other methods are such single points on r²SCAN's lowest structures, scaled to their own volume of Rh: PBEsol (480 eV, lengths × 0.9943) and RPBE (480 eV, lengths × 1.0142). Neighbours are an element's atoms up to 1.25 times as far as its nearest. A segregation energy is a form's energy less that of the guest's lowest form in the perfect crystal, so a negative one means that the interface binds it. Whether the guest would dissolve or precipitate isn't tested.", "known_errors": "In our tests on 6 cases at interfaces, twice the area moved the lowest segregation energy by 0.04 eV on average (8% of the mean size, and at most 0.11 eV), and the change in the work of separation by 0.07 eV on average (8% of the mean size, and at most 0.18 eV). Harder searches on other potentials found a form over 0.05 eV lower, in the bulk or at the interface, in none of 20 random cases, and on the faces in 4 of 20. None of those tests had a compound wire or SiO2. ", "lab_check": "Too few measurements could be compared to pass or fail our segregation energies at interfaces. Against the only one, a loosely measured enthalpy at Al's interface with Al₂O₃, r²SCAN bound the guest too weakly, by 57% of the measured size.", "clean_interface": {"method": "r²SCAN", "surface_cells_of_wire_and_partner": [25, 3], "angle_between_their_shortest_lattice_vectors_deg": 30.0, "wire_strain_percent": 0, "partner_principal_strains_percent": [2.0, 2.0], "wire_thickness_A": 10.7, "partner_thickness_A": 12.0, "wire_atoms_in_a_full_layer": 25, "wire_atoms_added_at_the_interface": 0, "wires_outer_layers": [{"atoms": 25, "spacing_from_the_partners_first_layer_A": 1.95}], "pairs_across_the_interface": {"Rh-N": {"shortest_A": 2.08, "within_2.56_A": {"pairs_per_nm2": 11.5, "mean_A": 2.2}}, "Rh-Si": {"shortest_A": 2.26, "within_3.04_A": {"pairs_per_nm2": 19.2, "mean_A": 2.67}}}, "work_of_separation_J_m2": 2.5, "work_of_parting_one_layer_within_the_wire_J_m2": 3.88, "found_by": "learned potentials' searches over translations and the number of the wire's atoms, with the lowest forms relaxed in r²SCAN. The orientation and termination were chosen, and the interface was kept sharp."}, "in_the_perfect_crystal": [{"form": "in place of Rh", "r²SCAN": {"site_without_the_guest": {"neighbours": "12 Rh at a mean 2.69 Å", "Voronoi_volume_A3": 13.7}, "guest_to_neighbours_A": {"Rh": [2.67, 2.67, 2.67, 2.67, 2.67, 2.67, 2.67, 2.67, 2.67, 2.67, 2.67, 2.67]}, "guest_Voronoi_volume_A3": 13.5, "largest_move_of_the_host_A": 0.01, "guest_Bader_charge_e": 0.25, "guest_Hirshfeld_moment_muB": 0.0}, "PBEsol": {"guest_Hirshfeld_moment_muB": 0.0}, "RPBE": {"guest_Hirshfeld_moment_muB": 0.0}}], "at_the_interface": [{"form": "in place of Rh, 3.2 Å from the plane", "such_places_per_nm2": 1.92, "r²SCAN": {"site_without_the_guest": {"neighbours": "12 Rh at a mean 2.69 Å", "Voronoi_volume_A3": 13.7}, "guest_to_neighbours_A": {"Rh": [2.62, 2.63, 2.65, 2.66, 2.66, 2.67, 2.68, 2.68, 2.68, 2.7, 2.71, 2.71]}, "guest_Voronoi_volume_A3": 13.5, "largest_move_of_the_host_A": 0.03, "guest_Bader_charge_e": 0.26, "guest_Hirshfeld_moment_muB": 0.0, "segregation_energy_eV": -0.06}, "PBEsol": {"guest_Hirshfeld_moment_muB": 0.0}, "RPBE": {"guest_Hirshfeld_moment_muB": 0.0}}, {"form": "in place of Rh, 3.2 Å from the plane", "such_places_per_nm2": 1.92, "r²SCAN": {"site_without_the_guest": {"neighbours": "12 Rh at a mean 2.69 Å", "Voronoi_volume_A3": 13.7}, "guest_to_neighbours_A": {"Rh": [2.6, 2.62, 2.64, 2.65, 2.66, 2.66, 2.67, 2.7, 2.7, 2.72, 2.72, 2.75]}, "guest_Voronoi_volume_A3": 13.5, "largest_move_of_the_host_A": 0.07, "guest_Bader_charge_e": 0.26, "guest_Hirshfeld_moment_muB": 0.0, "segregation_energy_eV": -0.06}}, {"form": "in place of Rh, 3.2 Å from the plane", "such_places_per_nm2": 0.64, "r²SCAN": {"site_without_the_guest": {"neighbours": "12 Rh at a mean 2.69 Å", "Voronoi_volume_A3": 13.8}, "guest_to_neighbours_A": {"Rh": [2.66, 2.66, 2.66, 2.66, 2.66, 2.66, 2.67, 2.67, 2.67, 2.69, 2.7, 2.7]}, "guest_Voronoi_volume_A3": 13.5, "largest_move_of_the_host_A": 0.04, "guest_Bader_charge_e": 0.28, "guest_Hirshfeld_moment_muB": 0.0, "segregation_energy_eV": -0.05}}, {"form": "in place of Rh, 3.2 Å from the plane", "such_places_per_nm2": 1.92, "r²SCAN": {"site_without_the_guest": {"neighbours": "12 Rh at a mean 2.69 Å", "Voronoi_volume_A3": 13.8}, "guest_to_neighbours_A": {"Rh": [2.62, 2.63, 2.64, 2.64, 2.64, 2.67, 2.68, 2.68, 2.69, 2.7, 2.74, 2.77]}, "guest_Voronoi_volume_A3": 13.5, "largest_move_of_the_host_A": 0.04, "guest_Bader_charge_e": 0.27, "guest_Hirshfeld_moment_muB": 0.0, "segregation_energy_eV": -0.01}}, {"form": "in place of Rh, 3.2 Å from the plane", "such_places_per_nm2": 1.92, "r²SCAN": {"site_without_the_guest": {"neighbours": "12 Rh at a mean 2.70 Å", "Voronoi_volume_A3": 14.0}, "guest_to_neighbours_A": {"Rh": [2.64, 2.66, 2.67, 2.68, 2.68, 2.68, 2.68, 2.69, 2.71, 2.71, 2.71, 2.72]}, "guest_Voronoi_volume_A3": 13.7, "largest_move_of_the_host_A": 0.06, "guest_Bader_charge_e": 0.26, "guest_Hirshfeld_moment_muB": 0.0, "segregation_energy_eV": 0.0}}, {"form": "in place of Rh, 1.0 Å from the plane (the tightest site)", "such_places_per_nm2": 1.92, "r²SCAN": {"site_without_the_guest": {"neighbours": "1 N at a mean 2.08 Å, 1 Si at a mean 2.40 Å and 9 Rh at a mean 2.69 Å", "Voronoi_volume_A3": 12.8}, "guest_to_neighbours_A": {"N": [2.06], "Si": [2.45], "Rh": [2.56, 2.59, 2.61, 2.63, 2.64, 2.64, 2.69, 2.74, 2.87]}, "guest_Voronoi_volume_A3": 12.5, "largest_move_of_the_host_A": 0.06, "guest_Bader_charge_e": 0.33, "guest_Hirshfeld_moment_muB": 0.0, "segregation_energy_eV": 0.02}}, {"form": "in place of Rh, 1.0 Å from the plane (the roomiest site)", "such_places_per_nm2": 1.92, "r²SCAN": {"site_without_the_guest": {"neighbours": "9 Rh at a mean 2.67 Å, 2 Si at a mean 3.23 Å and 5 N at a mean 3.43 Å", "Voronoi_volume_A3": 15.2}, "guest_to_neighbours_A": {"Rh": [2.56, 2.57, 2.59, 2.6, 2.63, 2.67, 2.67, 2.7, 2.71], "Si": [3.05, 3.63], "N": [3.11, 3.12, 3.72, 3.76, 3.85]}, "guest_Voronoi_volume_A3": 15.0, "largest_move_of_the_host_A": 0.03, "guest_Bader_charge_e": 0.26, "guest_Hirshfeld_moment_muB": 0.58, "segregation_energy_eV": 0.3}}], "lowest_form": {"segregation_energy_eV": {"r²SCAN": -0.06, "PBEsol": -0.08, "RPBE": -0.06}, "agreement": "The methods agree on the sign. In r²SCAN, PBEsol and RPBE the interface binds the guest. They span 0.02 eV, or 25% of the largest."}, "cohesion": {"method": "The cell is parted between its two materials by 13 Å of vacuum, with a dipole correction, and relaxed. The change in the work of separation is the guest's energy on the faces less that in its lowest form at the interface (Rice and Wang's measure), so a positive one strengthens it and a negative one embrittles it. This is ideal brittle parting, with no plasticity, and it matters only as far as the guest gathers there. r²SCAN relaxed 6 of the potential's forms on the faces. The two materials stay joined at the cell's second interface.", "lab_check": "This sort missed its lab check, of the sign of a guest's effect on adhesion. With the guest in the lowest form that counted on either face, r²SCAN (in some cases r²SCAN+rVV10) had the right sign in 12 of 13 cases where it lowers a measured adhesion, and in 6 of 11 where it raises one (3 of 11 before we found values on oxides' faces unsound, and stopped counting them). With the guest kept on the wire's face those were 9 of 13 and 9 of 11. Most of the measurements are loose, and a bare face can be far more reactive than a real one.", "doubts": ["Some of these results are doubtful; see the notes after them."], "with_the_guest_on_the_face_of_the_wire": {"form": "in place of Rh, 2.2 Å beneath the outermost plane of the face of Rh", "r²SCAN": {"site_without_the_guest": {"neighbours": "12 Rh at a mean 2.68 Å", "Voronoi_volume_A3": 13.5}, "guest_to_neighbours_A": {"Rh": [2.62, 2.63, 2.63, 2.67, 2.67, 2.67, 2.67, 2.67, 2.67, 2.68, 2.68, 2.68]}, "guest_Voronoi_volume_A3": 13.3, "largest_move_of_the_host_A": 0.02, "guest_Bader_charge_e": 0.3, "guest_Hirshfeld_moment_muB": 0.02, "change_in_work_function_eV": -0.01, "segregation_energy_eV": -0.16}, "PBEsol": {"guest_Hirshfeld_moment_muB": 0.0}, "RPBE": {"guest_Hirshfeld_moment_muB": 0.0}, "change_in_work_of_separation_eV_per_guest": {"r²SCAN": -0.1, "PBEsol": -0.06, "RPBE": -0.08}, "at_this_coverage": {"r²SCAN": {"J_m2": -0.01, "percent_of_the_clean_work": -0.4}}, "agreement": "The methods agree on the sign. In r²SCAN, PBEsol and RPBE it lowers the work of separation of the interface. They span 0.04 eV, or 40% of the largest."}, "with_the_guest_on_the_face_of_the_other_material": {"form": "added, 0.3 Å beyond the outermost plane of the face of Si3N4", "r²SCAN": {"guest_to_neighbours_A": {"N": [2.06, 2.21], "Si": [2.39, 2.52]}, "largest_move_of_the_host_A": 0.41, "guest_Bader_charge_e": 0.57, "guest_Hirshfeld_moment_muB": 2.07, "change_in_work_function_eV": -0.18, "segregation_energy_eV": 1.38}, "PBEsol": {"guest_Hirshfeld_moment_muB": 1.74}, "RPBE": {"guest_Hirshfeld_moment_muB": 1.87}, "change_in_work_of_separation_eV_per_guest": {"r²SCAN": 1.44, "PBEsol": 1.87, "RPBE": 1.75}, "at_this_coverage": {"r²SCAN": {"J_m2": 0.15, "percent_of_the_clean_work": 5.9}}, "agreement": "The methods agree on the sign. In r²SCAN, PBEsol and RPBE it raises the work of this parting, which isn't the easiest. They span 0.43 eV, or 23% of the largest."}, "notes_on_the_results": {"doubts": ["In r²SCAN, on the faces, the cell without the guest is magnetic, which may be an artefact.", "So its faces are metastable, and the value of a guest that disturbs them is unsure by up to about 0.7 eV.", "The bare Si3N4 is rough and soft. "]}}, "structure": {"about": "The lowest form at the interface, relaxed in r²SCAN, in Å, from the guest outwards. The interface is normal to z.", "cell": [[13.437, 0.0, 0.0], [-6.718, 11.637, 0.0], [0.0, 0.0, 22.73]], "atoms": "Ru 0.00 0.00 0.00; Rh -1.41 -0.66 2.11; Rh 1.30 -0.79 2.15; Rh -1.32 0.74 -2.18; Rh -1.35 2.29 0.10; Rh 2.66 -0.05 -0.04; Rh 1.27 -2.35 0.02; Rh 1.36 2.31 0.01; Rh -0.02 -1.58 -2.17; Rh 1.33 0.74 -2.21; Rh 0.12 1.58 2.18; Rh -1.38 -2.33 0.01; Rh -2.71 -0.01 -0.08; Rh 0.00 3.05 -2.20; Rh 2.73 1.51 2.16; Rh 2.66 -1.60 -2.22; Rh -2.69 -1.60 -2.21; Rh -0.08 -3.11 2.29; Rh -2.73 1.66 2.34; N 0.49 1.32 4.21; Si -0.69 -1.58 4.15; Rh 2.55 -3.08 2.18; N -1.80 -0.18 4.21; Rh -0.01 4.58 -0.04; Rh -2.68 3.04 -2.16; Si -1.20 1.51 4.19; Rh -4.08 -0.87 2.00; Rh 2.69 3.07 -2.18; Rh 4.00 -0.87 2.15; Rh -1.33 -0.81 -4.37; Rh 4.05 2.26 -0.02; Rh 3.98 -2.39 -0.02; Rh 1.32 -0.82 -4.38; Rh -4.05 2.28 -0.01; Rh 4.03 0.72 -2.22; Rh 1.34 -3.91 -2.20; Rh 0.01 -4.68 -0.04; Rh -4.05 0.75 -2.22; Rh 1.41 3.87 2.27; Rh -1.34 -3.92 -2.21; Rh -4.04 -2.41 -0.04; Rh 0.01 1.49 -4.48; Rh -1.30 3.90 2.33; Rh -2.72 -3.12 2.29; Rh -2.65 1.51 -4.36; Rh -2.69 4.61 -0.02; N -1.72 -2.96 4.11; Rh 2.68 1.52 -4.38; Rh 2.72 4.63 0.00; Rh 5.38 -0.10 0.02; Rh -0.01 -3.16 -4.37; Rh -5.41 -0.03 -0.04; Rh -2.74 -4.68 -0.04; Rh 2.67 -4.72 0.09; Si -3.58 -0.31 4.14; N 2.60 -2.61 4.21; N 0.27 -1.53 5.58; Si 1.60 1.34 5.50; Rh -1.38 -5.41 2.01; Rh 5.36 1.36 2.19; Rh -4.04 3.83 2.12; Rh -1.36 5.37 -2.22; Rh 1.33 5.38 -2.21; Rh 1.33 3.85 -4.37; Rh -1.33 3.84 -4.41; Rh 4.00 -3.90 -2.19; Rh 4.03 -0.82 -4.37; Rh -5.35 1.43 2.34; Rh -4.03 -0.80 -4.38; Rh 5.37 -1.60 -2.18; N -4.19 1.32 4.10; Rh -5.38 -1.58 -2.20; Rh 4.19 3.80 2.12; Rh -2.66 -3.16 -4.43; N 2.68 -0.04 5.44; Rh 1.25 -5.47 2.33; Rh -4.04 -3.92 -2.29; Rh 2.69 -3.12 -4.48; Si 2.02 -1.67 5.50; Si 3.03 3.65 4.15; N -1.64 2.43 5.59; Rh 5.25 -3.28 2.12; Rh -5.40 3.06 -2.16; N 4.96 1.17 4.21; N -1.78 4.96 4.10; N 2.60 2.79 5.58; Si 3.27 -4.18 4.19; Rh 0.01 -0.06 -6.77; N -4.04 -1.10 5.61; Rh -2.63 -0.01 -6.51; Rh 2.68 -0.04 -6.49; Rh -4.04 3.83 -4.30; Rh 4.02 3.82 -4.37; Si 4.42 0.20 5.50; N 2.37 5.24 4.11; Si -2.29 -3.75 5.54; Rh 1.25 2.34 -6.56; Rh -4.03 5.40 -2.17; Rh -6.71 2.28 0.10; Rh -5.38 4.62 -0.01; Rh 6.71 -2.41 0.00; Rh -5.40 1.49 -4.41; Rh -6.74 0.74 -2.20; Rh 1.34 -2.46 -6.56; Rh 6.70 -0.90 2.27; Rh 5.34 1.51 -4.49; Rh 1.32 -5.45 -4.41; Rh -1.36 2.26 -6.64; Rh -1.34 -5.49 -4.38; Rh 5.36 -4.73 -0.08; N 0.66 1.38 6.99; Si -0.75 -1.47 7.00; N -1.79 -0.04 6.98; Rh 3.91 -5.58 2.34; Si -2.31 4.05 5.50; Rh -1.33 -2.41 -6.69; Si -1.08 1.57 7.01; Si 5.71 -2.19 4.15; Si -4.72 2.24 5.50; Rh 5.35 -3.13 -4.38; N 5.04 -3.85 4.21; N 5.17 -1.39 5.58; N -4.04 3.84 5.41; N -1.79 -2.89 6.99; N 2.47 -2.50 6.99; N -4.03 -3.92 5.49; Si -3.54 -0.23 7.02; N -1.59 -5.33 5.61; Si -5.05 -2.50 5.54; Rh -4.01 2.28 -6.46; Rh -6.57 3.78 2.34; Rh -3.92 -2.27 -6.52; N 2.70 -5.02 5.59; Rh 4.00 -5.43 -4.35; Rh 6.72 -0.81 -4.37; Rh 6.71 -3.91 -2.21; Rh 4.00 2.29 -6.77; Rh 4.04 -2.34 -6.77; Rh -0.06 4.72 -6.81; N -4.27 1.38 6.97; Rh -0.07 -4.79 -6.81; Rh -2.70 4.65 -6.46; Si 3.16 3.64 7.00; Rh 5.45 0.01 -6.56; Rh 2.63 4.62 -6.69; Rh -2.67 -4.84 -6.52; Rh 2.70 -4.69 -6.64; N 0.22 -1.48 8.45; N 0.27 -1.37 -8.49; N 4.92 1.00 6.99; Rh -5.27 -0.04 -6.81; Si 1.64 1.38 8.42; N -1.79 4.87 6.97; Si 3.17 -4.11 7.01; Si 1.98 -1.65 8.42; N 7.41 -2.41 4.11; Si 1.59 1.35 -8.58; N 2.68 -0.04 8.41; Rh -6.75 3.80 -4.35; N -6.45 2.47 5.59; Rh -6.71 5.40 -2.22; Rh -8.08 3.03 -2.18; N -1.56 2.43 8.45; Si -7.46 2.54 4.19; Rh 8.04 -3.18 2.29; Rh 6.78 -5.48 2.00; Si 2.02 -1.68 -8.58; N 2.68 -0.04 -8.62; N -6.13 5.23 4.10; Si 6.04 -5.33 4.14; N 2.45 5.26 6.99; N -1.58 2.49 -8.63; Si -5.08 5.23 5.50; Rh -8.03 4.62 -0.08; Si 5.64 -2.30 7.00; N 2.66 2.81 8.45; N 2.73 2.71 -8.49; Rh 8.09 -4.67 -0.05; N 4.92 -3.91 6.98; N -4.05 -1.07 8.46; Si -2.29 -3.73 8.43; Si 4.43 0.15 8.42; Si -2.24 -3.59 -8.54; N -4.29 -1.04 -8.49; Rh -5.41 4.60 -6.46; Rh 5.31 -4.65 -6.51; Si -2.29 4.03 8.42; Si 4.43 0.20 -8.58; Rh 6.69 -5.48 -4.38; Rh 8.05 -3.11 -4.43; Rh -6.74 2.30 -6.64; Si -2.27 4.03 -8.61; Rh 6.74 -2.32 -6.69; Si -4.75 2.23 8.42; N 5.04 -1.46 -8.49; N 0.67 1.40 9.87; N -1.83 -0.04 -9.84; N 5.16 -1.45 8.45; N -1.42 -5.14 -8.49; Si -0.76 -1.46 9.90; Si -0.76 -1.42 -9.91; Si -1.09 1.57 9.89; N -1.80 -0.04 9.91; Si -4.76 2.21 -8.61; N -4.04 3.84 8.40; N -1.56 -5.34 8.46; N 0.64 1.38 -10.01; Si -1.11 1.56 -9.95; N -4.04 -3.92 8.43; N 2.67 -4.95 8.45; Si -5.08 -2.50 8.43; N -4.04 -3.92 -8.62; N 2.62 -5.00 -8.63; Si -5.22 -2.53 -8.54; N -4.04 3.84 -8.71; N -8.63 3.90 4.21; N 6.96 -5.33 5.61; N -1.78 -2.89 9.87; Si -7.86 5.51 4.14; N 7.39 -2.49 6.99; N 2.44 -2.51 9.87; Si -3.58 -0.25 -9.89; Si -7.48 2.41 7.01; Si -3.55 -0.24 9.91; N -1.80 -2.81 -10.01; N 2.47 -2.52 -10.01; N -6.05 5.27 6.97; Si 5.95 -5.33 7.02; N -4.28 1.37 9.86; N -6.50 2.40 8.44; N -4.24 1.36 -10.01; Si 3.17 3.65 9.90; N -6.43 2.38 -8.63; Si 3.21 3.63 -9.91; Rh -9.42 5.39 -2.21; N 4.94 0.99 9.87; Rh 9.43 -5.47 2.28; N -1.78 4.87 9.86; Si -5.08 5.26 8.42; Si 3.17 -4.11 9.89; N 4.93 1.02 -10.01; Si 3.19 -4.12 -9.95; Rh 7.92 -4.64 -6.52; N -1.79 4.91 -10.01; Si -5.09 5.28 -8.61; Rh -8.08 4.54 -6.51; N 0.22 -1.46 11.35; N 2.45 5.25 9.87; Si 1.65 1.38 11.30; N 2.53 5.23 -10.01; Si 1.97 -1.65 11.30; Si 5.59 -2.33 -9.91; Si 5.63 -2.31 9.90; N 2.68 -0.04 11.33; N -8.52 3.83 6.98; Si 8.68 -5.51 5.54; N -1.57 2.42 11.32; N 4.94 -3.94 -9.84; Rh 9.37 -5.49 -4.43; N 4.92 -3.92 9.91; Si -7.81 5.43 7.02; N 2.69 2.80 11.35; N -4.06 -1.08 11.36; Si -2.29 -3.72 11.32; Si 4.43 0.14 11.30; N 6.94 -5.35 8.46; Si -2.28 4.03 11.30; N 7.03 -5.58 -8.49; Si -4.75 2.23 11.30; N 5.14 -1.47 11.35; N 7.38 -2.48 9.87; N -4.04 3.84 11.31; Si -7.48 2.42 9.89; N -1.57 -5.32 11.36; N 2.68 -4.95 11.32; N 7.32 -2.54 -10.01; N -4.04 -3.92 11.34; Si -5.09 -2.51 11.32; Si -7.48 2.45 -9.95; N -6.06 5.28 9.86; Si 5.97 -5.34 9.91; Si 5.99 -5.35 -9.89; N -6.09 5.25 -10.01; N -6.50 2.41 11.32; Si 8.69 -5.53 8.43; Si -5.08 5.26 11.30; Si 8.78 -5.64 -8.54; N -8.51 3.87 -9.84; N -8.52 3.84 9.91; Si -7.81 5.48 -9.89; Si -7.81 5.45 9.91; N 6.95 -5.36 11.36; Si 8.70 -5.53 11.32"}, "run_times": ["relaxations with the learned potential PET-MAD, which propose the guest's sites, 3 runs (108 to 293 atoms): 190 to 519 s each on 16 vCPUs (AMD EPYC).", "r²SCAN relaxation, 4 runs (108 to 109 atoms): 127 to 594 s each on 8 vCPUs (AMD EPYC).", "r²SCAN single point, with a search for lower electronic states, in the DFT code, 12 runs (108 to 293 atoms): 35 to 326 s each on one H200.", "r²SCAN single point, with a search for lower electronic states, in the DFT code (108 atoms): 445 s on 16 vCPUs (Intel Xeon).", "PBEsol stresses of the perfect crystal, for its lattice, in the DFT code (1 atoms): 6 s on 16 vCPUs (AMD EPYC).", "PBEsol single point, with a search for lower electronic states, in the DFT code (108 atoms): 248 s on 16 vCPUs (AMD EPYC).", "PBEsol single point, with a search for lower electronic states, in the DFT code, 2 runs (108 to 294 atoms): 25 to 87 s each on one H100.", "RPBE stresses of the perfect crystal, for its lattice, in the DFT code (1 atoms): 5 s on 16 vCPUs (AMD EPYC).", "RPBE single point, with a search for lower electronic states, in the DFT code (108 atoms): 256 s on 16 vCPUs (AMD EPYC).", "RPBE single point, with a search for lower electronic states, in the DFT code, 6 runs (108 to 293 atoms): 24 to 97 s each on one H200.", "r²SCAN relaxation, 10 runs (293 atoms): 249 to 530 s each on 16 vCPUs (AMD EPYC, Intel Xeon).", "PBEsol single point, with a search for lower electronic states, in the DFT code, 5 runs (293 atoms): 42 to 79 s each on one H200.", "r²SCAN relaxation, 8 runs (293 to 294 atoms): 16 to 31 s each on one H200.", "r²SCAN relaxation, 3 runs (293 to 294 atoms): 24 to 104 s each on one H100.", "r²SCAN single point, with a search for lower electronic states, in the DFT code, 2 runs (294 atoms): 244 to 402 s each on one H100.", "RPBE single point, with a search for lower electronic states, in the DFT code (294 atoms): 107 s on one H100."]}